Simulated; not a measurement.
{"formula": "Ti3GeC2", "space_group": "P6_3/mmc", "property": "the elastic constants, and the bulk, shear and Young's moduli", "method": {"name": "small strains, starting from the crystal as relaxed in MS2", "program": "VASP 6.6.1", "run_in": "MS2", "as_run": ["VASP strained the relaxed crystal, in MS2."], "in_general": "The cell is strained slightly along each independent direction, its atoms are relaxed, and the elastic constants are read from the stresses, in the ground state's own method and magnetic order. The moduli are Hill's means for a dense polycrystal at 0 K. They say how a perfect crystal gives at first, and nothing of when it yields or breaks. Our DFT code, VASP or ABINIT gives the forces and stresses, and our own scripts fit the constants to them. Outside our DFT code they also relax the atoms, and they correct VASP's stress for its cutoff."}, "notes": ["VASP strained the relaxed crystal, in MS2."], "values": {"bulk_modulus_in_GPa": 191, "shear_modulus_in_GPa": 142, "Young's_modulus_in_GPa": 341}, "structure": {"cell": {"a": 3.08, "c": 17.751}, "sites": [["Ti", "2a", 0, 0, 0], ["Ti", "4f", "1/3", "2/3", 0.1331], ["Ge", "2b", 0, 0, 0.25], ["C", "4f", "1/3", "2/3", 0.5719]], "relaxed_in": "MS2", "starting_structure": "a calculated one from the Materials Project"}, "notes_on_the_results": {"notes": ["Elastic constants in GPa (atoms relaxed under strains of about 2%, x along a and y in the plane of a and b): C₁₁ = 384, C₁₂ = 96.2, C₁₃ = 100, C₃₃ = 355, C₄₄ = 145.", "A polycrystal, by Hill's mean: bulk modulus 191 GPa, shear modulus 142 GPa, Young's modulus 341 GPa, Poisson's ratio 0.20."]}, "run_times": {"this_calculation": ["The learned potential PET-OMat, finite-difference Hessian to precondition DFT's relaxation, 4 runs (12 atoms): 8 to 11 s each on 4 vCPUs (Intel Xeon), summing to 37 s.", "VASP, MS2 relaxation in a fixed cell for the elastic constants, 2 runs (12 atoms, 1,444 k-points, 3 steps): 13 to 18 min each on 16 vCPUs.", "VASP, MS2 relaxation in a fixed cell for the elastic constants, 2 runs (12 atoms, 1,444 k-points): 31 min (5 steps) and 41 min (3 steps) on 32 vCPUs (AMD EPYC).", "Together these used 47 vCPU-hours."]}}